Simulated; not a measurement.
{"fragment": "HCHO", "formula": "CH2O", "face": "HfSi(210)", "about": "Part of a network of reactions for the thermal atomic layer deposition of HfSi on itself. The slab was cut from the crystal at rev-vdW-DF2's lattice (a = 6.878, b = 3.778, c = 5.234 Å), and is 6.0 Å thick, with its lowest 42% of atoms held and Si outermost. In rev-vdW-DF2 it had the lowest surface energy of 39 endings of 9 low-index faces that aren't polar, each in its smallest cell, at chemical potentials midway between those of the film's equilibria with its two neighbouring solids. In rev-vdW-DF2's tests of this slab with Cl, CO and an adatom, a finer k-mesh than the energies' moved an energy of adsorption by up to 0.004 eV (0.2%), a wider cell (where the site was the same) by 0.009 eV (0.5%), and more held layers by 0.07 eV (4.1%), where the percentages are of those energies' mean size.", "method": "Plane-wave PAW DFT. rev-vdW-DF2 made the structures and vibrations, from starts that learned potentials proposed, and r²SCAN+rVV10, optB88-vdW and RPBE are single points on those structures. optB88-vdW is close kin to rev-vdW-DF2, so their agreement shows little, and RPBE has no dispersion, so it binds large fragments too weakly. A star marks what is adsorbed. Each fragment is alone in its cell on a clean face, where a film that grows is crowded and rough. Energies are electronic, with no zero-point energy unless they say so. The slab is Hf24Si24, with its lowest 20 atoms held, in a cell of 1.07 nm² by 22.5 Å, with a dipole correction. Its k-mesh is 2×2 shifted for structures and 3×3 for energies, which are extrapolated from a Gaussian smearing of 0.2 eV. Each energy had a search for lower electronic states. rev-vdW-DF2's also tested for a magnet, and the other methods have spin only where it found one. Free molecules and solids were relaxed in rev-vdW-DF2 too, in cells and meshes of their own, and each method has one cutoff for them and the slab. Atoms count as bonded within 1.22 times the sum of their covalent radii plus 0.1 Å, and hollows of different stacking aren't told apart. Wavenumbers are with the slab held still, so by the reduced mass the stretch of a bond to one of its atoms is too low, by up to about half where that atom is much the lighter.", "search": "The learned potential PET-MAD relaxed 40 starts, which were made by docking it at random sites. It then tried 16 changes to the lowest. Another learned potential relaxed 96 more starts. DFT relaxed 5 of the proposed structures.", "known_errors": ["Against 9 binding energies of H, O and small molecules on Ru, Rh and Ir, derived from measurements, the mean absolute error was 0.33 eV (29% of the mean size) in rev-vdW-DF2, 0.49 (43%) in r²SCAN+rVV10, 0.33 (29%) in optB88-vdW and 0.29 (25%) in RPBE. In rev-vdW-DF2, all of them were too strong. RPBE's error is mostly that of NH₃ and two alkanes, which it binds too weakly or not at all. In rev-vdW-DF2, 7 differences between them of over 0.2 eV (0.61 on average) were 25% off, and 100% had the right sign. So rev-vdW-DF2 missed our pass mark (0.2 eV and 25%, with differences under 50% off and 85% right in sign). Trends between faces are barely tested. No measured case had a halogen, a precursor or a large ligand, or was on Mo or a compound.", "A random 75 early fragments were searched again, about three times as hard and from another seed. In rev-vdW-DF2 that found a state over 0.1 eV lower (3% of a mean formation energy) in 6 of them, by at most 0.8 eV. The larger ones among them had had about 50 to 65 starts on PET-MAD, where later ones have 112."], "adsorption_energy_eV": {"reaction": "HCHO(g) → HCHO*", "rev-vdW-DF2": -1.9, "r²SCAN+rVV10": -2.08, "optB88-vdW": -1.89, "RPBE": -1.2, "range": "0.88 eV, 50% of their mean size (0.19 eV without RPBE)", "signs": "agree"}, "formation_energy_eV": {"reaction": "CH4(g) + H2O(g) → HCHO* + 2 H2(g)", "rev-vdW-DF2": 0.43, "r²SCAN+rVV10": 0.53, "optB88-vdW": 0.37, "RPBE": 1.17, "range": "0.80 eV, 128% of their mean size (0.16 eV without RPBE)", "signs": "agree"}, "desorption": {"about": "Whole, by detailed balance with an ideal gas, assuming that every collision sticks with no barrier, on 15 sites a nm². It may react sooner. The adsorbate's atoms vibrate harmonically on a rigid slab, with imaginary modes and those under 50 cm⁻¹ raised to that, which understates the entropy of what is loosely bound.", "°C": [200, 300, 400], "rev-vdW-DF2_zero_point_change_on_adsorbing_eV": 0.06, "free_energy_of_adsorption_at_10_Pa_eV": {"rev-vdW-DF2": [-0.62, -0.36, -0.1], "r²SCAN+rVV10": [-0.79, -0.53, -0.28], "optB88-vdW": [-0.61, -0.35, -0.09], "RPBE": [0.09, 0.35, 0.6]}, "log10_rate_constant_per_s": {"rev-vdW-DF2": [-2.4, 1.0, 3.3], "r²SCAN+rVV10": [-4.3, -0.6, 2.0], "optB88-vdW": [-2.3, 1.1, 3.4], "RPBE": [5.1, 7.2, 8.6], "range": [9.4, 7.8, 6.6], "range_without_RPBE": [2.0, 1.7, 1.4]}}, "in_rev-vdW-DF2": {"bonded": "C to 2 Hf and 1 Si; H to 1 Hf; O to 1 Hf", "bonds_to_the_slab_Å": {"C1–Si(s)": [2.09], "C1–Hf(s)": [2.59, 2.72], "H2–Hf(s)": [2.21], "O4–Hf(s)": [2.0]}, "own_bonds_Å": {"C1–H2": 1.15, "C1–H3": 1.11, "C1–O4": 1.4}, "bader_charge_e": -1.13, "bader_charges_e": {"C1": -0.06, "H2": -0.06, "H3": 0.06, "O4": -1.07}, "work_function_eV": {"clean": 4.4, "with_it": 4.46}, "d_band_centre_of_the_bonded_atoms_when_clean_eV": 1.42, "largest_move_of_a_slab_atom_Å": 0.22, "wavenumbers_cm-1": "140 170 262 402 527 671 954 1106 1212 1406 2475 2910", "poses_and_their_eV_above_it_on_the_structures_mesh": [["C to 2 Hf and 1 Si; H to 1 Hf; O to 1 Hf", 0.0], ["C to 1 Si; O to 2 Hf", 0.01], ["C to 1 Hf and 1 Si; O to 1 Hf", 0.1], ["C to 1 Hf and 1 Si; O to 2 Hf", 0.26], ["C to 2 Hf; O to 1 Hf", 0.26]], "structure_Å": "C1 0.00 0.00 1.36; H2 -0.48 1.04 1.30; H3 0.72 0.11 2.19; O4 -0.95 -0.98 1.64; Hf(s) -0.45 1.51 -0.86; Hf(s) -1.14 -1.72 -0.21; Si(s) 1.40 -0.64 -0.06"}, "run_times": ["a search for a fragment's poses with the learned potential PET-MAD (52 atoms): 80 s on 16 vCPUs (Intel Xeon).", "relaxations with a learned potential, and not DFT (52 atoms): 12 s on one shared H100.", "rev-vdW-DF2 relaxation of a slab, 6 runs (48 to 52 atoms): 52 to 107 s each on 16 vCPUs (AMD EPYC, Intel Xeon).", "rev-vdW-DF2 single point on a slab, with a search for lower electronic states, 4 runs (48 to 52 atoms): 25 to 701 s each on 16 vCPUs (AMD EPYC, Intel Xeon).", "r²SCAN+rVV10 single point on a slab, with a search for lower electronic states, 2 runs (48 to 52 atoms): 90 to 242 s each on 16 vCPUs (AMD EPYC, Intel Xeon).", "optB88-vdW single point on a slab, with a search for lower electronic states, 2 runs (48 to 52 atoms): 50 to 57 s each on 16 vCPUs (AMD EPYC, Intel Xeon).", "RPBE single point on a slab, with a search for lower electronic states, 2 runs (48 to 52 atoms): 24 to 44 s each on 16 vCPUs (AMD EPYC, Intel Xeon).", "rev-vdW-DF2 force constants of an adsorbate by finite differences in the DFT code (52 atoms): 523 s on 16 vCPUs (Intel Xeon)."]}